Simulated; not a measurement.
{"formula": "ScVCu4Zn2", "space_group": "P4/mmm", "property": "altermagnetism and spin splitting", "method": {"name": "r²SCAN", "program": "dft", "known_error": "Its classing of a given order agreed with a second analysis for all 137 antiferromagnets in our tests, so it is as sure as the calculated order and structure."}, "caution": "The crystal's structure or ground state is in some doubt; see the notes after the results.", "values": {"is_altermagnet": false, "largest_spin_moment_within_a_sphere_μB": 1.51}, "structure": {"cell": {"a": 4.253, "c": 5.958}, "sites": [["Sc", "1a", 0, 0, 0], ["V", "1d", 0.5, 0.5, 0.5], ["Cu", "4i", 0, 0.5, 0.2689], ["Zn", "1b", 0, 0, 0.5], ["Zn", "1c", 0.5, 0.5, 0]], "relaxed_in": "r²SCAN", "starting_structure": "a calculated one from the Open Quantum Materials Database"}, "ground_state": {"method": "r²SCAN", "program": "dft", "energy_above_hull_meV_per_atom": 71, "magnetic_order": "antiferromagnetic"}, "notes_on_the_results": {"notes": ["In the calculated order, spins are opposed in all of the V–V pairs at 4.25 Å and in all at 5.96 Å. The real crystal's pattern can be another.", "It isn't an altermagnet, since a translation takes one spin's atoms to the other's, which makes the two spins' bands the same at every k-point. None of the orders that were searched is one.", "The remaining notes are on the crystal's structure and ground state.", "Only some starts reach its moments, and DFT often gives such a metal moments that the real one lacks, so this one's may not be real."]}}